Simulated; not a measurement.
{"formula": "Mg14GaSn", "space_group": "Amm2", "property": "electric field gradients and quadrupole couplings", "method": {"name": "r²SCAN", "program": "dft", "known_error": "In our tests on 74 crystals, 83 quadrupole couplings of various elements lay typically 10% from the measured ones, and within 25% four times in five, though small ones can be far off."}, "notes": ["The gradients are for atoms at rest. Vzz is the tensor's principal value of largest size. A coupling is the size of eQVzz/h, for the isotope's tabulated quadrupole moment Q (Stone, IAEA, INDC(NDS)-0833, 2021). A site's number counts its element's sites in the structure's order.", "Spin–orbit coupling is left out, which can move the gradients at and beside Sn. In our tests it moved some heavy elements' by next to nothing, and Bi's in Bi₂Se₃ by over half."], "caution": "Some of these results are doubtful; see the notes after them.", "structure": {"cell": {"a": 10.186, "b": 6.407, "c": 10.854}, "sites": [["Mg", "2a", 0, 0, 0], ["Mg", "2a", 0, 0, 0.4992], ["Mg", "4c", 0.2489, 0, 0.6701], ["Mg", "4c", 0.2529, 0, 0.1691], ["Mg", "4d", 0, 0.2493, 0.2515], ["Mg", "4e", 0.5, 0.2494, 0.7493], ["Mg", "8f", 0.2572, 0.2455, 0.9206], ["Ga", "2b", 0.5, 0, 0.0048], ["Sn", "2b", 0.5, 0, 0.5022]], "relaxed_in": "r²SCAN", "starting_structure": "a calculated one from the Alexandria database"}, "values": {"sites": {"Mg1": {"Vzz_1e21_V_per_m2": null}, "Mg2": {"Vzz_1e21_V_per_m2": null}, "Mg3": {"Vzz_1e21_V_per_m2": 0.37, "asymmetry": 0.37, "isotope": "25Mg", "quadrupole_coupling_size_MHz": 1.77, "highest_NQR_line_MHz": 0.518}, "Mg4": {"Vzz_1e21_V_per_m2": 0.26, "asymmetry": 0.32, "isotope": "25Mg", "quadrupole_coupling_size_MHz": 1.23, "highest_NQR_line_MHz": 0.363}, "Mg5": {"Vzz_1e21_V_per_m2": 0.25, "asymmetry": 0.51, "isotope": "25Mg", "quadrupole_coupling_size_MHz": 1.18, "highest_NQR_line_MHz": 0.339}, "Mg6": {"Vzz_1e21_V_per_m2": -0.55, "asymmetry": 0.64, "isotope": "25Mg", "quadrupole_coupling_size_MHz": 2.66, "highest_NQR_line_MHz": 0.746}, "Mg7": {"Vzz_1e21_V_per_m2": -0.29, "asymmetry": 0.42, "isotope": "25Mg", "quadrupole_coupling_size_MHz": 1.37, "highest_NQR_line_MHz": 0.399}, "Ga": {"Vzz_1e21_V_per_m2": 4.66, "asymmetry": 0.08, "Vzz_axis": "along b (towards a neighbouring Sn)", "isotope": "69Ga", "quadrupole_coupling_size_MHz": 19.3, "highest_NQR_line_MHz": 9.64}, "Sn": {"Vzz_1e21_V_per_m2": null}}}, "ground_state": {"method": "r²SCAN", "program": "dft", "energy_above_hull_meV_per_atom": 57, "magnetic_order": "none"}, "notes_on_the_results": {"notes": ["In 10²¹ V/m², Vzz comes out as +0.11 (asymmetry 0.71) at Mg1, +0.08 (asymmetry 0.85) at Mg2 and +2.73 (asymmetry 0.55) at Sn. That isn't given as a value, since it changes much with the k-points.", "At Ga, a coarser mesh of k-points changes the gradient by 8%.", "By Löwdin's projections, Ga's p orbital along the axis of Vzz holds 0.78 electrons, and the two across it 1.21 each on average. These counts move charge from anions to cations, so they compare only between sites with like neighbours, and to about 0.03 electron. In our tests such counts followed large changes of a gradient, but not always those of about 10%.", "At Mg3, Mg4, Mg5, Mg6 and Mg7, a coarser mesh of k-points may change the gradient by up to a quarter, or by 0.04 × 10²¹ V/m² where it is small.", "Where the asymmetry is near 1, Vzz's sign and axis say little.", "The remaining notes are on the crystal's structure and ground state.", "Another structure of this formula, one from the Materials Project in space group P-6m2, lies 11 meV per atom below the crystal."]}, "run_times": {"this_property": ["r²SCAN single point with electric field gradients, 2 runs (16 atoms): 17 s (256 k-points) and 63 s (600 k-points) on 16 vCPUs (Intel Xeon).", "r²SCAN single point (16 atoms, 648 k-points): 52 s on 16 vCPUs (Intel Xeon).", "Together these used 35 vCPU-minutes."]}}